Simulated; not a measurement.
{"property": "binding energies and charge levels of a defect pair", "host": "wurtzite GaN", "formula": "GaN", "space_group": "P6_3mc", "defect": "Cd on a site of Ga next to an interstitial Li", "symbol": "Cd_Ga–Li_i", "method": "The defects' values and the gaps are calculated by DFT, and not measured. The main ones are the hybrid HSE06's, with r²SCAN's beside them where those were obtained. The program is the DFT code, a plane-wave PAW code, at 420 eV, with one mean-value k-point in each supercell. In every functional the cell is held at r²SCAN's lattice, and the host's sites and the distances between them are r²SCAN's. At each charge r²SCAN relaxed many starts in the small cell (sites, bonds made or broken, spins and random moves), and the best of those in the main cell. HSE06 then relaxed the best few at the charges that might be stable, with further starts where a carrier might settle on one atom. Charged cells have Kumagai and Oba's correction (Phys. Rev. B 89, 195205), by our own code, with the static permittivity. Band edges are the perfect crystal's in the same functional, a hybrid's from a coarse mesh plus r²SCAN's change to a fine one, and they aren't shifted to the measured gap. As a check of the size, r²SCAN's lowest structures were relaxed again in the large cell. There is no spin–orbit coupling, dispersion term or vibrational energy. Each run's spin is collinear and fixed. Open shells with no net spin were tried only on dangling bonds in a covalent crystal, or where some moments had turned over by themselves. Holes on separate anions were mostly tried only with parallel spins, so their net spin is undecided.", "known_error": "Against 60 measured levels of pairs, most of them in Si and none a deep one in an oxide, this method's HSE06 missed by 0.09 eV on average and by at most 0.42, so close levels or spins may be in the wrong order, and 14 of the 60 came out metastable or at or beyond a band's edge. Against 18 measured binding energies HSE06 missed by 0.21 eV on average and by at most 0.74, nearly always binding too strongly. Other functionals' values weren't checked against measurements. Levels in wide-gap oxides and nitrides are probably less sure, since they move with the share of exact exchange. The large cell moved about 95% of r²SCAN's levels and bindings by 0.09 eV or less, though it tends to move a layered host's further. Searching 61 defects again, with three times the random moves, found a lower state in HSE06 for 5 of them, by 0.2 to 0.5 eV, and at 7 of 183 stable charges.", "definitions": "The two parts are nearest neighbours of their kinds of site, and an interstitial lies beside its partner or on an atom beside it. A binding energy is the separate parts' energy less the pair's, so it's positive where they attract. At a fixed charge the parts share it in the cheapest way that their counted states allow, which may leave a hole (h⁺) or an electron (e⁻) to the crystal. At a given Fermi level each has its own stable charge, and electrons come and go at that level. A neutral defect is the lowest of its neutral state and its charged ones with their carriers given to the crystal, at the band's edge or self-trapped. Each charge has the lowest sites, shape and spin that were found for it, so a level may join states on unlike sites. Levels are thermodynamic. Stable charges, structures and unlabelled values are HSE06's. A level at or just beyond an edge is of a localised state, and may lie inside the real gap, above all where HSE06's is too narrow. Another functional's values are for the same charges, from its own valence band, and may lie outside its own gap. They're left out where no such state was obtained in it, or its lowest isn't counted. A state isn't counted if a carrier has over 30% of its weight spread on the far half of the atoms, so shallow, hydrogen-like levels are missing, and such a donor or acceptor shows as charged across the gap. Nor is one in which the host breaks down at an extreme charge, by joining its anions with more holes than the parts bring or by further atoms leaving their sites, though most that have a milder charge's shape do count, as do most pairs with v_O at +2. Such states weren't searched in full. A state's energy is its cell's less the perfect cell's, with its electrons exchanged at the valence band's top and no reservoir for its atoms. Its nearest atoms are in Å from its middle. An atom's moment is the spin in its share of the cell, which can be a neighbour's dangling bond's. A small v is a vacancy.", "notes_with_values_in_HSE06_unless_they_name_another_method": [], "band_gap_eV": {"HSE06": 3.2, "r2SCAN": 2.35}, "binding_energies": {"at_fixed_charge": [{"reaction": "Cd_Ga(0) + Li_i(+1) → Cd_Ga–Li_i(+1)", "binding_eV": {"HSE06": 0.16}}, {"reaction": "Cd_Ga(-1) + Li_i(+1) → Cd_Ga–Li_i(0)", "binding_eV": {"HSE06": 0.61, "r2SCAN": 0.61, "r2SCAN_in_the_large_cell": 0.61}}], "by_fermi_level_in_HSE06": [{"fermi_level": "the valence band's top", "reaction": "Cd_Ga(0) + Li_i(+1) → Cd_Ga–Li_i(+1)", "binding_eV": {"HSE06": 0.16}}, {"fermi_level": "mid-gap", "reaction": "Cd_Ga(-1) + Li_i(+1) → Cd_Ga–Li_i(0)", "binding_eV": {"HSE06": 0.61}}, {"fermi_level": "the conduction band's bottom", "reaction": "Cd_Ga(-1) + Li_i(+1) → Cd_Ga–Li_i(0)", "binding_eV": {"HSE06": 0.61}}], "between_neutral_defects_in_HSE06": {"binding_eV": {"HSE06": 3.34}, "with_their_carriers_in_the_crystal": ["Li_i(+1)"]}}, "stable_charges_in_HSE06": [1, 0], "charge_transition_levels": [{"transition": "(+1/0)", "above_valence_band_eV": {"HSE06": 0.01}, "below_conduction_band_in_HSE06_eV": 3.18}], "parts_alone": {"Cd_Ga": {"stable_charges_in_HSE06": [0, -1], "charge_transition_levels": [{"transition": "(0/-1)", "above_valence_band_eV": {"HSE06": 0.47, "r2SCAN": 0.24, "r2SCAN_in_the_large_cell": 0.23}, "below_conduction_band_in_HSE06_eV": 2.73}]}, "Li_i": {"stable_charges_in_HSE06": [1], "charge_transition_levels": []}}, "states": [{"method": "HSE06", "charge": 2, "stable_for_fermi_levels_eV": null, "net_spin_μB": 2, "structure": "One Cd lies on a 4-fold site of Ga, with 4 N at 2.12 to 2.20 Å. One Li lies between the sites, with 3 N at 1.86 to 1.93 Å and 6 Ga at 2.28 to 2.43 Å. Those two atoms are 3.98 Å apart. Its largest moments, in μB, are 0.48 on N, 0.45 on N and 0.42 on N.", "energy_eV": {"HSE06": -4675.986}, "of_which_Kumagai_Oba_correction_eV": 0.823}, {"method": "HSE06", "charge": 1, "stable_for_fermi_levels_eV": [0.0, 0.01], "net_spin_μB": 1, "structure": "One Cd lies on a 4-fold site of Ga, with 4 N at 2.14 to 2.25 Å. One Li lies between the sites, with 3 N at 1.86 to 1.94 Å and 6 Ga at 2.27 to 2.43 Å. Those two atoms are 4.02 Å apart. Its largest moments, in μB, are 0.56 on N.", "energy_eV": {"HSE06": -4676.29}, "of_which_Kumagai_Oba_correction_eV": 0.261, "nearest_atoms": ["Cd -1.61 0.96 0.72", "Li 1.61 -0.96 -0.72", "N 0.11 -0.10 -0.03", "N 1.55 -2.74 0.03", "N 3.12 -0.01 0.03", "N -1.68 2.97 -0.02", "N -1.68 0.92 2.86", "N -3.46 -0.09 -0.02", "Ga 1.52 -2.86 -1.97", "Ga 3.21 0.07 -1.98", "Ga 3.19 -1.87 0.76", "Ga -0.11 0.04 -1.97", "Ga -0.09 -1.87 0.74", "Ga 1.54 0.98 0.74", "N 3.09 -1.81 -2.50", "N -0.06 -1.84 -2.54", "N 1.54 0.93 -2.54"], "next_state_found": {"method": "HSE06", "higher_by_eV": {"HSE06": 0.05}, "net_spin_μB": 1, "structure": "One Cd lies on a 4-fold site of Ga, with 4 N at 2.15 to 2.23 Å and 1 Li at 2.36 Å. One Li lies between the sites, with 3 N at 1.95 to 1.96 Å, 1 Cd at 2.36 Å and 5 Ga at 2.36 to 2.40 Å. Those two atoms are 2.36 Å apart. Its largest moments, in μB, are 0.46 on N."}}, {"method": "HSE06", "charge": 0, "stable_for_fermi_levels_eV": [0.01, 3.2], "net_spin_μB": 0, "structure": "One Li lies between the sites, with 3 N at 1.94 to 1.97 Å, 5 Ga at 2.35 to 2.39 Å and 1 Cd at 2.39 Å. One Cd lies on a 4-fold site of Ga, with 4 N at 2.13 to 2.24 Å and 1 Li at 2.39 Å. Those two atoms are 2.39 Å apart.", "energy_eV": {"HSE06": -4676.275}, "of_which_Kumagai_Oba_correction_eV": 0, "nearest_atoms": ["Li -0.83 0.48 -0.71", "Cd 0.83 -0.48 0.71", "N -1.05 -1.36 -0.14", "N 0.66 1.59 -0.14", "N -2.44 1.41 -0.07", "N 2.52 -1.46 -0.14", "N 0.70 -0.41 2.83", "Ga -0.92 -1.42 -2.08", "Ga 0.77 1.50 -2.08", "Ga -0.88 2.45 0.64", "Ga -2.57 -0.46 0.64", "Ga -2.54 1.47 -2.07", "N 0.69 -0.40 -2.61", "N -0.90 2.35 -2.65", "N -2.49 -0.39 -2.65"], "next_state_found": {"method": "HSE06", "higher_by_eV": {"HSE06": 0.12}, "net_spin_μB": 0, "structure": "One Cd lies on a 4-fold site of Ga, with 4 N at 2.17 to 2.20 Å. One Li lies between the sites, with 3 N at 1.85 to 1.93 Å and 6 Ga at 2.28 to 2.42 Å. Those two atoms are 4.05 Å apart."}}], "search": {"charges_tried": [-2, -1, 0, 1, 2, 3, 4, 5, 6], "r2SCAN_relaxations_in_the_small_cell": 446, "r2SCAN_relaxations_in_the_main_cell": 36, "HSE06_relaxations": 12}, "host_crystal": {"lattice": "relaxed in r²SCAN", "primitive_cell_Å": ["3.1830 0.0000 0.0000", "-1.5915 2.7566 0.0000", "0.0000 0.0000 5.1833"], "atoms_Å": ["Ga 0.0000 1.8377 0.0001", "Ga 1.5915 0.9189 2.5917", "N 0.0000 1.8377 1.9530", "N 1.5915 0.9189 4.5447"], "static_permittivity_in_r2SCAN_xx_yy_zz": [9.6, 9.6, 10.6], "supercells": {"small": {"atoms": 72, "nearest_image_Å": 9.9}, "main": {"atoms": 156, "nearest_image_Å": 12.6, "matrix": [[3, -1, 1], [-2, -3, 2], [1, -2, -2]], "k_point": [0.23, 0.27, 0.25]}, "large": {"atoms": 312, "nearest_image_Å": 16.4}}}, "run_times": ["search of many r²SCAN relaxations, four at a time, in the small cell, 13 runs (72 to 73 atoms): 573 to 1,320 s each on 16 vCPUs (AMD EPYC).", "r²SCAN relaxation, in the main cell, 37 runs: 49 to 230 s each on 8 vCPUs (AMD EPYC, Intel Xeon).", "HSE06 band edges, in the primitive cell (4 atoms): 11 s on 32 vCPUs (AMD EPYC).", "r²SCAN band edges, in the primitive cell, 2 runs (4 atoms): 6 to 9 s each on 32 vCPUs (AMD EPYC).", "HSE06 relaxation, in the main cell, 13 runs: 6 to 17 s each on one H100.", "r²SCAN relaxation, in the large cell: 58 s on 32 vCPUs (AMD EPYC).", "r²SCAN relaxation, in the large cell, 2 runs: 6 to 9 s each on one H100."]}